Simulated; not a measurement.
{"formula": "Fr3Lu(PO4)2", "space_group": "P-3m1", "property": "electric field gradients and quadrupole couplings", "method": {"name": "r²SCAN", "program": "dft", "known_error": "In our tests on 74 crystals, 83 quadrupole couplings of various elements lay typically 10% from the measured ones, and within 25% four times in five, though small ones can be far off."}, "notes": ["The gradients are for atoms at rest. Vzz is the tensor's principal value of largest size. A coupling is the size of eQVzz/h, for the isotope's tabulated quadrupole moment Q (Stone, IAEA, INDC(NDS)-0833, 2021). A site's number counts its element's sites in the structure's order.", "Spin–orbit coupling is left out, which can move the gradients at and beside Lu. In our tests it moved some heavy elements' by next to nothing, and Bi's in Bi₂Se₃ by over half.", "We haven't compared a gradient at Fr1 and Fr2 with measurement, so the known error doesn't cover it.", "The remaining notes are on the crystal's structure and ground state.", "Nearly all the compounds of Fr from which the hull is built are copies of like elements' compounds, so a missing competing phase is likelier than usual.", "The gap in r²SCAN is typically 20 to 30% too narrow, by our tests."], "structure": {"cell": {"a": 5.768, "c": 8.76}, "sites": [["Fr", "1a", 0, 0, 0], ["Fr", "2d", "1/3", "2/3", 0.2264], ["Lu", "1b", 0, 0, 0.5], ["P", "2d", "1/3", "2/3", 0.6967], ["O", "2d", "1/3", "2/3", 0.8714], ["O", "6i", 0.1865, 0.8135, 0.6382]], "relaxed_in": "r²SCAN", "starting_structure": "a guess, made by putting other elements into a known structure and scaling its cell"}, "values": {"sites": {"Fr1": {"Vzz_1e21_V_per_m2": 3.06, "asymmetry": 0.0}, "Fr2": {"Vzz_1e21_V_per_m2": 2.84, "asymmetry": 0.0}, "Lu": {"Vzz_1e21_V_per_m2": 14.2, "asymmetry": 0.0, "isotope": "175Lu", "quadrupole_coupling_size_MHz": 1195, "highest_NQR_line_MHz": 256}, "P": {"Vzz_1e21_V_per_m2": -1.71, "asymmetry": 0.0}, "O1": {"Vzz_1e21_V_per_m2": 7.78, "asymmetry": 0.0, "Vzz_axis": "along c (towards a neighbouring P)", "isotope": "17O", "quadrupole_coupling_size_MHz": 4.81, "highest_NQR_line_MHz": 1.44}, "O2": {"Vzz_1e21_V_per_m2": 9.39, "asymmetry": 0.01, "Vzz_axis": "towards a neighbouring P", "isotope": "17O", "quadrupole_coupling_size_MHz": 5.81, "highest_NQR_line_MHz": 1.74}}}, "ground_state": {"method": "r²SCAN", "program": "dft", "energy_above_hull_meV_per_atom": 0, "magnetic_order": "none"}, "notes_on_the_results": {"notes": ["By Löwdin's projections, O1's p orbital along the axis of Vzz holds 1.59 electrons, and the two across it 1.81 each on average; O2's p orbital along the axis of Vzz holds 1.55 electrons, and the two across it 1.80 each on average. These counts move charge from anions to cations, so they compare only between sites with like neighbours, and to about 0.03 electron. In our tests such counts followed large changes of a gradient, but not always those of about 10%."]}, "run_times": {"this_property": ["r²SCAN single point with electric field gradients (14 atoms, 240 k-points): 46 s on 4 vCPUs (Intel Xeon).", "r²SCAN single point (14 atoms, 240 k-points): 51 s on 4 vCPUs (Intel Xeon).", "Together these used 6.5 vCPU-minutes."]}}